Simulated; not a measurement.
{"formula": "AuF3", "space_group": "P6_122", "property": "phonon spectrum", "method": {"name": "harmonic phonons by finite displacements in r²SCAN+rVV10", "program": "Our DFT code for the forces and phonopy 4.13 for the interpolation, with our own scripts for the force constants and sums", "known_error": "In our tests of r²SCAN, 11 of 136 crystals with a measured structure had an imaginary mode, and in 7 crystals whose lowest mode was at 20i to 73i cm⁻¹, VASP's lay within 9 cm⁻¹ of it."}, "notes": ["The force constants are from frozen waves at 4 distinct wavevectors, on a superlattice that is at least 9 Å across.", "The LO–TO splitting is from Born charges and ε∞ found by perturbation theory in our DFT code with r²SCAN.", "The optical frequencies at Γ are without the shift of the longitudinal modes.", "The zone's boundary is listed only where a wave doubles the cell.", "The dispersion's lines are in the reciprocal axes of the conventional cell, and run from Γ up to the wave that doubles the primitive cell. A point with * is interpolated, which is least sure for the lowest branches, and can make a real mode imaginary. At ζ = 0 the longitudinal modes have their shift for that direction. On a superlattice under 10 Å across, a low mode with * can be off by half or more, as one was in our test of HfVGe.", "A negative frequency is an imaginary one.", "The values leave out spin–orbit coupling.", "The remaining notes are on the crystal's structure and ground state.", "In our tests on compounds of Rh, Ir, Pd, Pt or Au with oxygen or a halogen, the gap in r²SCAN+rVV10 was typically 30 to 50% narrower than HSE06's, which may itself be too wide.", "With spin–orbit coupling a gap in r²SCAN+rVV10 is usually too narrow, so it needn't be nearer the real one than the gap without."], "caution": "Some of these results are doubtful; see the notes after them.", "structure": {"cell": {"a": 4.981, "c": 16.574}, "sites": [["Au", "6b", 0.235, 0.47, 0.25], ["F", "6a", 0.1426, 0, 0], ["F", "12c", 0.2214, 0.5414, 0.6623]], "relaxed_in": "r²SCAN+rVV10", "starting_structure": "a calculated one from the Materials Project"}, "values": {"has_imaginary_modes": null, "highest_frequency_cm-1": 644, "optical_frequencies_at_gamma_cm-1": [-7, 32, 32, 34, 38, 38, 48, 52, 52, 52, 67, 67, 82, 96, 96, 108, 108, 110, 123, 131, 131, 162, 165, 165, 166, 166, 176, 182, 184, 184, 211, 211, 225, 229, 229, 231, 231, 233, 234, 236, 241, 241, 241, 246, 246, 419, 428, 428, 444, 444, 451, 505, 516, 516, 517, 517, 519, 602, 608, 608, 608, 610, 610, 612, 617, 624, 624, 637, 637], "highest_longitudinal_frequency_at_gamma_cm-1": 644, "frequencies_at_zone_boundary_cm-1": {"A": [11, 11, 16, 16, 27, 27, 40, 40, 45, 45, 48, 48, 51, 51, 86, 86, 92, 92, 105, 105, 123, 123, 128, 128, 164, 164, 165, 165, 172, 172, 181, 181, 196, 196, 225, 225, 228, 228, 229, 229, 234, 234, 238, 238, 244, 244, 245, 245, 421, 421, 436, 436, 449, 449, 516, 516, 517, 517, 518, 518, 608, 608, 609, 609, 611, 611, 619, 619, 630, 630, 642, 642], "M": [29, 32, 36, 48, 51, 55, 55, 56, 56, 60, 64, 69, 70, 70, 80, 81, 85, 88, 89, 93, 111, 120, 128, 138, 153, 161, 166, 167, 168, 176, 183, 187, 193, 201, 207, 211, 227, 227, 229, 231, 234, 235, 238, 238, 244, 244, 250, 251, 419, 427, 428, 444, 445, 453, 506, 511, 513, 519, 524, 526, 601, 603, 603, 605, 608, 612, 612, 615, 618, 620, 626, 626], "L": [34, 34, 41, 41, 52, 52, 56, 56, 62, 62, 64, 64, 71, 71, 75, 75, 81, 81, 102, 102, 116, 116, 127, 127, 161, 161, 163, 163, 175, 175, 185, 185, 193, 193, 214, 214, 224, 224, 229, 229, 235, 235, 240, 240, 242, 242, 251, 251, 421, 421, 436, 436, 451, 451, 508, 508, 516, 516, 525, 525, 602, 602, 605, 605, 609, 609, 614, 614, 620, 620, 626, 626]}, "dispersion_cm-1": {"(ζ, 0, 0)": {"ζ = 0": [-7, 0, 0, 0, 32, 32, 34, 38, 38, 48, 52, 52, 52, 67, 67, 82, 96, 96, 108, 109, 110, 123, 131, 131, 162, 165, 165, 166, 169, 176, 182, 184, 186, 211, 211, 225, 229, 229, 231, 232, 233, 234, 236, 241, 241, 241, 246, 247, 419, 428, 428, 444, 446, 451, 505, 516, 517, 517, 519, 523, 602, 608, 608, 608, 610, 612, 617, 623, 624, 624, 637, 640], "ζ = 1/4*": [21, 27, 31, 37, 43, 44, 46, 48, 51, 54, 60, 62, 68, 70, 72, 76, 89, 92, 98, 99, 110, 119, 130, 135, 158, 161, 166, 167, 168, 178, 184, 187, 188, 207, 210, 217, 224, 226, 229, 232, 233, 234, 240, 241, 241, 246, 247, 250, 419, 427, 428, 444, 445, 452, 505, 512, 514, 520, 523, 525, 602, 604, 605, 606, 613, 614, 617, 618, 621, 622, 625, 629], "ζ = 1/2": [29, 32, 36, 48, 51, 55, 55, 56, 56, 60, 64, 69, 70, 70, 80, 81, 85, 88, 89, 93, 111, 120, 128, 138, 153, 161, 166, 167, 168, 176, 183, 187, 193, 201, 207, 211, 227, 227, 229, 231, 234, 235, 238, 238, 244, 244, 250, 251, 419, 427, 428, 444, 445, 453, 506, 511, 513, 519, 524, 526, 601, 603, 603, 605, 608, 612, 612, 615, 618, 620, 626, 626]}, "(ζ, ζ, 0)": {"ζ = 0": [-7, 0, 0, 0, 32, 32, 34, 38, 38, 48, 52, 52, 52, 67, 67, 82, 96, 96, 108, 109, 110, 123, 131, 131, 162, 165, 165, 166, 169, 176, 182, 184, 186, 211, 211, 225, 229, 229, 231, 232, 233, 234, 236, 241, 241, 241, 246, 247, 419, 428, 428, 444, 446, 451, 505, 516, 517, 517, 519, 523, 602, 608, 608, 608, 610, 612, 617, 623, 624, 624, 637, 640], "ζ = 1/3*": [32, 45, 47, 47, 51, 52, 52, 54, 60, 60, 64, 64, 68, 75, 75, 83, 83, 86, 92, 92, 113, 117, 134, 134, 157, 157, 161, 168, 168, 184, 184, 185, 191, 201, 201, 206, 229, 231, 232, 232, 236, 237, 237, 241, 241, 246, 246, 248, 418, 427, 427, 444, 444, 454, 505, 511, 511, 521, 521, 527, 601, 603, 603, 608, 608, 608, 614, 614, 616, 622, 622, 626], "ζ = 1/2": [29, 32, 36, 48, 51, 55, 55, 56, 56, 60, 64, 69, 70, 70, 80, 81, 85, 88, 89, 93, 111, 120, 128, 138, 153, 161, 166, 167, 168, 176, 183, 187, 193, 201, 207, 211, 227, 227, 229, 231, 234, 235, 238, 238, 244, 244, 250, 251, 419, 427, 428, 444, 445, 453, 506, 511, 513, 519, 524, 526, 601, 603, 603, 605, 608, 612, 612, 615, 618, 620, 626, 626]}, "(0, 0, ζ)": {"ζ = 0": [0, 0, 0, 8, 32, 32, 34, 38, 38, 48, 52, 52, 52, 67, 67, 83, 96, 96, 108, 108, 110, 123, 131, 131, 163, 165, 165, 166, 166, 176, 182, 184, 184, 211, 211, 225, 229, 229, 231, 231, 233, 234, 236, 241, 241, 242, 246, 246, 419, 428, 428, 444, 444, 451, 516, 516, 517, 517, 517, 519, 608, 608, 608, 610, 610, 612, 617, 624, 624, 637, 637, 644], "ζ = 1/4*": [7, 8, 9, 16, 24, 32, 34, 39, 44, 48, 51, 52, 52, 53, 77, 85, 92, 100, 101, 108, 116, 125, 129, 131, 163, 164, 165, 166, 168, 175, 181, 182, 189, 204, 219, 226, 229, 229, 230, 230, 232, 235, 236, 239, 243, 243, 245, 246, 420, 424, 432, 440, 447, 451, 516, 516, 516, 517, 518, 519, 608, 608, 608, 609, 610, 611, 618, 621, 627, 634, 640, 643], "ζ = 1/2": [11, 11, 16, 16, 27, 27, 40, 40, 45, 45, 48, 48, 51, 51, 86, 86, 92, 92, 105, 105, 123, 123, 128, 128, 164, 164, 165, 165, 172, 172, 181, 181, 196, 196, 225, 225, 228, 228, 229, 229, 234, 234, 238, 238, 244, 244, 245, 245, 421, 421, 436, 436, 449, 449, 516, 516, 517, 517, 518, 518, 608, 608, 609, 609, 611, 611, 619, 619, 630, 630, 642, 642]}}, "density_of_states": {"bin_width_cm-1": 40, "percent_of_modes": [5, 17, 8, 5, 12, 13, 7, 0, 0, 0, 5, 4, 6, 3, 0, 17, 0], "percent_imaginary": "<0.1"}, "mean_frequency_cm-1": null, "zero_point_energy_meV_per_atom": null, "vibrational_entropy_J_per_K_mol_atoms": null, "isochoric_heat_capacity_J_per_K_mol_atoms": null}, "ground_state": {"method": "r²SCAN+rVV10", "program": "our DFT code", "energy_above_hull_meV_per_atom": 0, "magnetic_order": "none"}, "notes_on_the_results": {"notes": ["It isn't settled whether any mode is imaginary. The lowest calculated mode is 7i cm⁻¹ at Γ. That mode's stiffness is within the calculation's noise of zero. It has 61% of its kinetic energy on Au and 39% on F, and moves the atoms mostly perpendicular to c. F moves furthest.", "The sums over the modes don't count as values, since they need every mode to be real, which is in doubt. With every imaginary mode taken as a real one of the same size, the sums over the zone give a mean frequency of 275 cm⁻¹, a zero-point energy of 51.2 meV per atom, and at 298 K an entropy of 29.1 and a heat capacity of 20.7 J/(K·mol of atoms). The lowest gap in the spectrum runs from 138 to 153 cm⁻¹."]}, "run_times": {"this_property": ["Our DFT code, r²SCAN+rVV10 single point (24 atoms, 96 k-points): 42 s on 4 vCPUs (Intel Xeon).", "Our DFT code, r²SCAN+rVV10 single point, 58 runs: from 14 s (24 atoms, 96 k-points) to 1.9 min (48 atoms, 48 k-points) on 16 vCPUs, summing to 42 min.", "Our DFT code, r²SCAN DFPT permittivity and Born charges with their ground state (24 atoms, 72 k-points, further k-points of its own for the field's response): 30 s on 16 vCPUs (AMD EPYC).", "phonopy, phonon spectrum and thermal properties from given force constants (24 atoms): 5 s on 4 vCPUs (AMD EPYC).", "phonopy, phonon density of states from given force constants (24 atoms): 3 s on 4 vCPUs (AMD EPYC).", "phonopy, phonon dispersion from given force constants (24 atoms): 2 s on 4 vCPUs (AMD EPYC).", "Together these used 11 vCPU-hours."]}}